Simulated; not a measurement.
{"formula": "SrGeRuO6", "space_group": "P-31c", "property": "refractive index and optical absorption", "method": {"name": "r²SCAN by independent particles, moved to HSE06's gap, without excitons, local fields, phonons or spin–orbit coupling", "program": "dft", "known_error": "We have no test on magnets, and in our tests on 54 other crystals with direct gaps over 1.2 eV, it missed the refractive index measured below the gap by 3% on average."}, "notes": ["The onsets share the error of HSE06's gap. In our one test on a magnet of a 4d or 5d metal HSE06's gap was about 2 eV wider than the measured one, and in 44 magnetic insulators of 3d metals it missed by 0.7 eV on average.", "The remaining notes are on the crystal's structure and ground state.", "r²SCAN can choose the wrong magnetic order, or give one to a crystal that really has none."], "caution": "Some of these results are doubtful; see the notes after them.", "structure": {"cell": {"a": 5.073, "c": 10.736}, "sites": [["Sr", "2b", 0, 0, 0], ["Ge", "2c", "1/3", "2/3", 0.25], ["Ru", "2d", "2/3", "1/3", 0.25], ["O", "12i", 0.0026, 0.3878, 0.1505]], "relaxed_in": "r²SCAN", "starting_structure": "a calculated one from the Alexandria database"}, "values": {"refractive_index_at_long_wavelengths": 2.38, "electronic_permittivity": 5.66, "refractive_index_at_589_nm": 2.43, "refractive_index_at_589_nm_by_polarisation": {"across c": 2.52, "along c": 2.26}, "birefringence_at_long_wavelengths": 0.341, "birefringence_at_589_nm": 0.548, "abbe_number": null, "onset_of_direct_absorption_at_1_per_μm_eV": 1.73, "onset_above_band_gap_eV": 0.02, "onset_of_direct_absorption_at_10_per_μm_eV": 1.85, "direct_absorption_at_589_nm_per_μm": 8.6, "efficiency_of_an_ideal_solar_cell_0.5_μm_thick_by_direct_absorption_percent": 27.9}, "ground_state": {"method": "r²SCAN", "program": "dft", "energy_above_hull_meV_per_atom": 52, "magnetic_order": "antiferromagnetic"}, "notes_on_the_results": {"notes": ["Every transition is moved up by 1.23 eV, which makes the least direct gap 1.73 eV, as in HSE06. That is also its band gap, to within 0.02 eV.", "The transition across r²SCAN's least direct gap is weak: its Kane energy 2|p|²/m is 0.02 eV, as a mean over polarisations (0.02 across c and 0.00 along c). No transition at that point up to 3.0 eV higher has a mean Kane energy of 1 eV.", "The polarisations' onsets lie close together: their spread, from where one reaches 1 per μm to where all do, is 0.07 eV.", "Up to 9 eV, the mean ε₂, smoothed, has peaks of 2.9 at 1.9 eV, 3.9 at 2.7 eV, 5.2 at 3.7 eV and 5.3 at 7.3 eV.", "Light of 589 nm lies above the direct gap, so the index there is the real part of a complex one, which we haven't tested and which can change fast with the wavelength. The mean index doesn't rise from 656 nm to 486, where it is 2.89 and 2.75, so it has no Abbe number.", "Sunlight (AM1.5G) offers 22.1 mA/cm² above the band gap of 1.71 eV, of which a film 500 nm thick on a mirror, with no reflection at its front, absorbs 21.5. With only the radiative loss of a perfect absorber with that gap, a film's efficiency would be 27.9%. That is as uncertain as the absorption near the edge.", "The shift exceeds the gap that it corrects, so the strength of the absorption near the edge is uncertain. Where that absorption is strong, the index is uncertain too, even at long wavelengths. In a magnet one shift for all transitions is crude, and those within an ion's own shell, which colour many such crystals, are missing. Its magnetic order, with its orbitals, has less symmetry than the given structure, and so adds to any difference between polarisations. Domains, or warmth, would average that part out.", "The order of its spins splits polarisations that the given structure makes alike, so the spread of the onsets is unsure, and the birefringence may owe something to that order.", "HSE06 can hold up moments and open a false gap in a compound of a 4d or 5d metal that is really a metal, as many ruthenates and molybdates are.", "The remaining notes are on the crystal's structure and ground state.", "A distortion to a lower symmetry strains the crystal by up to 2.6% and shifts atoms by up to 0.09 Å, which is averaged out in the structure that is given.", "Without a U, the gap in r²SCAN of a compound with moments on an open d shell can be several times too narrow.", "The ground state leaves out spin–orbit coupling, which is strong on Ru, and can change or remove the moments, and with them the order and any gap."]}, "run_times": {"this_property": ["HSE06 single point with band energies (36 atoms, 20 k-points, bands at 9 k-points, spin-polarised): 1.7 min on 32 vCPUs (AMD EPYC).", "r²SCAN single point with independent-particle optics, 2 runs (36 atoms, 96 k-points, spin-polarised): 79 s (1 k-point for the optics, 86 empty bands) and 62 min (144 empty bands) on 16 vCPUs (AMD EPYC).", "Together these used 18 vCPU-hours."]}}